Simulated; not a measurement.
{"formula": "U2(PO4)3", "space_group": "Cc", "property": "Bader charges", "method": {"name": "r²SCAN+U (U = 1 eV on uranium), with Bader's analysis of the density", "program": "our DFT code", "known_error": "In our tests on over 100 crystals, our DFT code's and VASP's mean charges of an element differed by 0.01 e in the median, and by about 0.3 e at most, in perchlorates, where our DFT code's match a calculation with all the electrons."}, "notes": ["Sites are numbered by element in the order of the structure's list, and are given only where an element's atoms differ by 0.05 e or more.", "A Bader charge is not an oxidation state: in a salt it's usually smaller, and in an alloy it also counts how the atoms share the space.", "Our own script averages the atoms' charges, and gives any maximum of the density on a bond between two like atoms of a non-metal or metalloid to those atoms.", "The values leave out spin–orbit coupling.", "The remaining notes are on the crystal's structure and ground state.", "The crystal's structure is within 0.1 Å of space group R3c.", "The ground state's moments on uranium are the spins alone, without the orbital moments that spin–orbit coupling brings. The real moments on uranium, and their order, may be quite different, or they may vanish.", "The ground state's two gaps alone don't show whether spin–orbit coupling has inverted the bands.", "In our tests on UO₂, CeO₂ and CeF₃, the gap in r²SCAN+U was about 1 to 3 eV too narrow (against the measured gaps in Chen and Kaltsoyannis, J. Phys. Chem. C 126, 11426, 2022; Lukens et al., Chemical Science, 2023; and Itoh et al., Journal of Luminescence, 2009).", "With spin–orbit coupling a gap in r²SCAN+U is usually too narrow, unless the bands are inverted, so it needn't be nearer the real one than the gap without.", "r²SCAN+U can choose the wrong magnetic order, or give one to a crystal that really has none.", "With a U, an order of the f orbitals can distort a crystal far more than it really does."], "caution": "The crystal's structure or ground state is in some doubt; see the notes after the results.", "structure": {"cell": {"a": 16.149, "b": 9.263, "c": 9.582, "beta": 124.45}, "sites": [["U", "4a", 0, 0.2494, 0], ["U", "4a", 0.2158, 0.2496, 0.6454], ["P", "4a", 0.116, 0.0333, 0.8278], ["P", "4a", 0.2479, 0.4018, 0.3313], ["P", "4a", 0.4653, 0.1184, 0.8269], ["O", "4a", 0.0482, 0.0591, 0.1725], ["O", "4a", 0.0549, 0.1345, 0.8604], ["O", "4a", 0.0598, 0.3098, 0.483], ["O", "4a", 0.1564, 0.3324, 0.178], ["O", "4a", 0.1832, 0.0656, 0.4845], ["O", "4a", 0.1876, 0.1219, 0.8016], ["O", "4a", 0.2443, 0.4326, 0.8047], ["O", "4a", 0.2458, 0.3758, 0.4899], ["O", "4a", 0.344, 0.3416, 0.361], ["O", "4a", 0.3721, 0.1907, 0.8051], ["O", "4a", 0.4644, 0.1452, 0.6698], ["O", "4a", 0.4648, 0.0421, 0.3578]], "relaxed_in": "r²SCAN+U (U = 1 eV on uranium)", "starting_structure": "a guess, made by putting other elements into another crystal's structure, and relaxing or resizing it with learned potentials"}, "values": {"mean_charges_e": {"U": 2.95, "P": 3.9, "O": -1.47}, "charges_of_unlike_sites_e": {"U1": 2.84, "U2": 3.06, "O1": -1.51, "O2": -1.51, "O3": -1.43, "O4": -1.51, "O5": -1.43, "O6": -1.43, "O7": -1.43, "O8": -1.43, "O9": -1.51, "O10": -1.43, "O11": -1.51, "O12": -1.5}, "mean_basin_volumes_Å3": {"U": 16.7, "P": 2.8, "O": 17.8}}, "ground_state": {"method": "r²SCAN+U", "program": "our DFT code", "energy_above_hull_meV_per_atom": 0, "magnetic_order": "ferromagnetic", "kind_of_order_is_decided_in_this_method": false}, "notes_on_the_results": {"notes": ["The basins leave out 14% of the cell, where the density is under 0.001 electrons per bohr³.", "The remaining notes are on the crystal's structure and ground state.", "The crystal's relaxation began in space group R-3c with 34 atoms in the primitive cell, and didn't keep that symmetry.", "The magnetic order is undecided, since no other order was obtained on this structure."]}, "run_times": {"this_property": ["Our DFT code, r²SCAN+U single point with Bader charges (34 atoms, 72 k-points, spin-polarised): 2.9 min on 16 vCPUs (Intel Xeon)."]}}